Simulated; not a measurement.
{"formula": "ZrPdGe", "space_group": "Pnma", "property": "vacancy", "of": {"defect": "Zr vacancy", "charge": 0}, "method": {"name": "r²SCAN supercell, relaxed in a fixed cell", "program": "dft", "known_error": "In 25 pure metals the vacancy's energy was 0.3 eV from the measured one on average and up to 1.1 eV off; no alloy or metallic compound was checked, and of magnetic compounds only two oxides, whose O vacancies were 0.3 and 0.9 eV too high."}, "notes": ["It is in a supercell of 48 atoms that repeats every 10.2 Å.", "In the compound the chemical potential of Zr is at most its element's, and wherever it is lower, the vacancy costs less by as much."], "structure": {"cell": {"a": 6.707, "b": 3.963, "c": 7.736}, "sites": [["Zr", "4c", 0.0299, 0.25, 0.1849], ["Pd", "4c", 0.1412, 0.25, 0.5614], ["Ge", "4c", 0.2521, 0.25, 0.8773]], "relaxed_in": "r²SCAN", "starting_structure": "a calculated one from the Materials Project"}, "values": {"formation_energy_with_its_atom_put_in_its_element_eV": 4.02, "the_same_with_no_atom_moved_eV": 4.18, "element_as": "ω-Zr (space group P6/mmm, lower in r²SCAN than its usual form)", "change_of_net_moment_muB": 0.0}, "ground_state": {"method": "r²SCAN", "program": "dft", "energy_above_hull_meV_per_atom": 0, "magnetic_order": "none"}, "notes_on_the_results": {"notes": ["Relaxing moves the nearest atoms: 5 Ge by 0.07 Å inwards; 6 Pd by 0.01 Å outwards on average.", "A learned potential (PET-OMat) gave DFT its first guess, and found no other low minimum by pushing the atoms around this vacancy."]}, "run_times": {"this_property": ["The learned potential PET-OMat, relaxations of a supercell with a vacancy (47 atoms, 1 defect position): 13 s on 16 vCPUs (AMD EPYC).", "r²SCAN relaxation in a fixed cell, 2 runs (3×3×3 k-mesh): 25 s (48 atoms, 4 steps) and 91 s (47 atoms, 5 steps) on 16 vCPUs.", "r²SCAN single point, 5 runs: from 13 s (12 atoms, 768 k-points) to 3.4 min (47 atoms, 192 k-points) on 16 vCPUs, summing to 6.6 min.", "r²SCAN single point (12 atoms, 108 k-points): 16 s on 4 vCPUs (Intel Xeon).", "Together these used 2.4 vCPU-hours.", "Its runs, timed or not, include those on the perfect crystal, but not any shared ones behind its element's energy."]}}